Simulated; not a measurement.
{"material": "amorphous SiO₂/largely crystalline HfO₂ with an oxide layer of 50% Mg and 50% Sc", "family": "dipole layers between amorphous silica and largely crystalline hafnia", "design": {"dopant": "Sc", "codopant": "Mg", "share": 50}, "added_cations_1e14_per_cm2": {"Mg": 3.63, "Sc": 3.63}, "method": "Learned potentials made this structure. NEP89 quenched the two films, and PET-MAD relaxed them, and then, with every mass set to 25 u, melted the middle of the stack at 5000 K, held it at 3200 K for 4.5 ps, cooled it to 1400 K in 9 ps and then to 100 K, and relaxed it. r²SCAN at 500 eV (PAW, Γ point, dipole correction) then relaxed it for up to 12 steps, towards 0.12 eV/Å. Atoms tagged 0 stayed where the potentials put them, and those tagged 2 moved as one body. The undoped stacks' and crystalline oxides' values were calculated beforehand in the DFT code, with the same PAW files. A threshold shift is the vacuum step of a blank, which is the same stack with a layer of HfO₂, less this stack's.", "check_against_measurements": "This method missed its check: for six elements, differences between mean shifts were 0.32 V off, where 0.25 was allowed and predicting no change gives 0.44. That supports a large change's direction, and not its size. The other quantities are unchecked. Measured with Sc alone, in other stacks: −0.05 V for a whole film of its oxide, with fixed charge taken out (Adachi et al., ECS Transactions 11(4), 157, 2007).", "limits": "There is no silicon channel, gate metal or fixed charge, and the layer was put at the interface by hand. The potentials have no explicit long-range electrostatics. PET-MAD's energies favour large dipoles more than r²SCAN's do, so it probably exaggerates differences between layers. The slab's free faces can set its gap. The melt's height is fixed by an assumed volume for each oxide, which the added thickness mostly repeats.", "note": "This is one small glass. Its step scatters from glass to glass by 0.6 to 1.2 V, depending on the layer, so only the mean of many is a prediction. A state's shares are as the DFT code divides it among the atoms, and another division would give other shares.", "zero_of_the_shifts": "The blank only adds HfO₂ to HfO₂, which should shift nothing, yet its vacuum step lies 0.26 ± 0.05 V from that of the stack with no layer, for an unknown cause. So the zero of these shifts is unsure by about that much, and those from the blank were mostly more negative than the measured ones.", "threshold_shift_of_all_cells_V": {"mean": -0.277, "standard_error": 0.072, "cells": 128, "mean_from_the_stack_with_no_layer": -0.012}, "r2SCAN": {"vacuum_step_hafnia_less_silica_eV": -0.365, "slab_gap_eV": 4.387, "highest_filled_state_shares": {"O": 0.95, "Si": 0.0, "Hf": 0.04, "Sc": 0.01, "Mg": 0.0}, "lowest_empty_state_shares": {"O": 0.57, "Si": 0.14, "Hf": 0.1, "Sc": 0.14, "Mg": 0.04}, "threshold_shift_V": -0.603, "largest_force_left_eV_per_angstrom": 0.119, "dopants": {"Mg": {"effective_coordination_number": 3.85, "oxygen_bond_angstrom": 1.996, "share_of_its_oxygens_on_Si": 0.38, "share_of_its_oxygens_on_Hf": 0.77}, "Sc": {"effective_coordination_number": 4.58, "oxygen_bond_angstrom": 2.062, "share_of_its_oxygens_on_Si": 0.28, "share_of_its_oxygens_on_Hf": 0.78}}, "Si_O_Si_bridges": 39, "oxygens_on_one_Si": 17, "O_O_bonds": 0}, "structure_from_the_learned_potentials": {"cell_angstrom": [10.5, 10.5, 29.0], "elements": "O O O Si O O Si O O Si Si Si O O Si Si O Si O Si O Si Si Si O O Si O Si O O O Si Si O O Si O O Si O O Si O O O O O O O O O O Si O Si Si O O Si O O O O O O O O Si O O O O Hf Hf O O O O O O O O Hf Hf O O Hf O O O Hf O O O O Hf Hf O O O O Hf O Hf O O O Hf O Hf Hf O O O O O Hf Hf Hf O O O Hf Hf O O Hf O Hf O O O Hf O Hf O O O O Hf O Hf O O Sc O O O Sc Sc Mg O Mg O Sc O O O O Mg Mg", "tags": "011011110011110001000010000011011101011110111101000011001110011110001010212112212221211212111111112222111222212212111221122122111222221121122211111111111111111111", "positions_angstrom": [[9.99, 1.163, 5.589], [6.37, 1.477, 10.752], [2.652, 10.424, 11.604], [6.334, 0.602, 7.379], [10.071, 8.422, 9.602], [8.02, 5.41, 12.494], [8.366, 3.879, 12.053], [0.086, 9.216, 12.17], [8.33, 4.993, 8.082], [7.31, 4.896, 9.346], [10.364, 1.832, 9.489], [3.553, 7.811, 9.464], [8.403, 10.073, 11.035], [0.795, 2.864, 10.296], [10.016, 8.405, 7.97], [2.273, 7.023, 7.199], [2.165, 5.665, 6.301], [6.723, 6.077, 11.774], [5.89, 4.426, 8.666], [10.462, 2.546, 6.378], [2.137, 4.033, 8.371], [7.879, 7.685, 6.156], [4.12, 4.162, 12.017], [8.198, 4.75, 6.465], [9.816, 9.944, 7.469], [5.176, 10.099, 6.827], [4.969, 8.501, 7.049], [7.59, 0.715, 6.361], [6.053, 1.94, 12.307], [4.649, 2.705, 12.492], [8.616, 7.689, 7.594], [3.264, 5.066, 13.004], [10.137, 4.218, 16.096], [9.978, 9.53, 10.763], [2.608, 6.528, 8.724], [8.017, 3.924, 10.436], [9.007, 10.452, 6.144], [9.121, 3.1, 15.449], [3.29, 3.834, 10.659], [7.574, 0.687, 10.078], [9.5, 9.352, 16.352], [3.49, 7.952, 6.605], [6.423, 7.596, 14.398], [7.076, 6.296, 10.185], [8.816, 1.663, 9.766], [7.454, 6.653, 15.112], [8.546, 9.016, 5.392], [9.81, 3.348, 12.492], [6.987, 0.029, 8.744], [0.841, 7.789, 7.249], [8.214, 6.169, 5.622], [1.482, 3.083, 6.018], [3.752, 7.496, 10.997], [0.281, 9.262, 17.406], [6.249, 7.796, 6.311], [5.566, 3.624, 7.267], [2.301, 3.093, 9.671], [6.264, 7.34, 12.693], [2.735, 1.501, 9.373], [2.477, 4.132, 6.786], [10.492, 2.224, 7.961], [0.91, 3.948, 15.116], [6.104, 0.576, 13.095], [2.652, 9.239, 9.248], [5.458, 5.057, 11.71], [5.664, 2.043, 7.579], [4.088, 3.887, 6.638], [4.992, 8.235, 8.638], [2.322, 0.086, 10.078], [6.736, 4.058, 6.218], [10.095, 5.821, 16.419], [9.41, 3.754, 6.035], [3.567, 0.434, 21.594], [8.915, 0.596, 19.574], [2.154, 5.691, 22.079], [7.051, 1.332, 15.688], [2.552, 9.205, 19.835], [8.775, 2.192, 23.558], [8.777, 9.188, 23.56], [2.288, 5.839, 19.911], [1.039, 0.442, 21.793], [6.29, 3.943, 21.794], [0.717, 9.192, 23.605], [0.133, 2.411, 14.062], [10.071, 0.441, 23.186], [10.111, 2.27, 19.666], [10.265, 3.765, 17.701], [2.155, 9.191, 22.079], [7.299, 3.861, 17.937], [8.776, 5.693, 23.561], [4.421, 1.974, 15.938], [8.907, 0.927, 16.08], [7.644, 2.174, 20.031], [0.104, 10.491, 18.501], [2.228, 3.932, 18.064], [3.821, 9.942, 15.234], [3.672, 7.542, 19.306], [8.701, 3.864, 19.382], [8.818, 7.436, 21.601], [3.525, 9.189, 23.552], [8.819, 0.437, 21.602], [0.716, 2.192, 23.606], [3.315, 8.111, 15.982], [5.08, 9.057, 19.826], [1.063, 5.68, 18.188], [6.291, 0.444, 21.793], [3.565, 3.938, 21.596], [1.037, 3.941, 21.791], [4.818, 7.441, 23.18], [0.568, 1.529, 16.367], [7.407, 9.192, 22.086], [2.153, 2.192, 22.078], [7.921, 0.637, 17.884], [5.964, 2.192, 23.607], [4.701, 8.102, 17.493], [7.602, 5.667, 19.968], [7.602, 7.352, 17.933], [4.818, 0.44, 23.179], [10.071, 3.941, 23.185], [1.101, 2.139, 18.34], [2.396, 2.15, 20.01], [1.04, 7.44, 21.792], [6.292, 7.443, 21.795], [3.681, 3.988, 19.5], [4.818, 3.941, 23.18], [5.965, 5.691, 23.608], [2.666, 0.873, 17.881], [2.748, 0.989, 15.874], [6.839, 9.148, 14.595], [7.405, 2.192, 22.085], [3.523, 2.189, 23.549], [3.525, 5.692, 23.55], [0.718, 5.69, 23.605], [10.07, 7.44, 23.185], [2.481, 6.943, 17.509], [8.867, 7.276, 19.507], [3.567, 7.437, 21.594], [4.826, 2.459, 19.089], [7.983, 9.191, 19.881], [8.816, 3.94, 21.602], [7.406, 5.692, 22.087], [5.965, 9.194, 23.607], [3.892, 0.409, 19.428], [10.47, 7.852, 18.239], [2.434, 8.002, 13.957], [6.334, 9.149, 18.329], [10.048, 5.595, 19.504], [9.359, 0.758, 14.089], [1.644, 9.312, 16.517], [6.069, 2.064, 17.382], [3.782, 6.953, 12.922], [8.795, 7.343, 16.273], [1.733, 1.12, 14.013], [6.508, 5.655, 18.248], [5.307, 0.268, 17.93], [1.747, 9.734, 13.2], [0.488, 0.294, 10.008], [4.827, 7.29, 14.744], [7.282, 2.892, 12.732], [4.76, 5.645, 19.077], [7.867, 10.238, 13.298], [5.568, 0.332, 14.956]]}, "structure_after_r2SCAN": {"cell_angstrom": [10.5, 10.5, 29.0], "elements": "O O O Si O O Si O O Si Si Si O O Si Si O Si O Si O Si Si Si O O Si O Si O O O Si Si O O Si O O Si O O Si O O O O O O O O O O Si O Si Si O O Si O O O O O O O O Si O O O O Hf Hf O O O O O O O O Hf Hf O O Hf O O O Hf O O O O Hf Hf O O O O Hf O Hf O O O Hf O Hf Hf O O O O O Hf Hf Hf O O O Hf Hf O O Hf O Hf O O O Hf O Hf O O O O Hf O Hf O O Sc O O O Sc Sc Mg O Mg O Sc O O O O Mg Mg", "tags": "011011110011110001000010000011011101011110111101000011001110011110001010212112212221211212111111112222111222212212111221122122111222221121122211111111111111111111", "positions_angstrom": [[9.99, 1.163, 5.589], [6.356, 1.411, 10.745], [2.701, 10.44, 11.58], [6.334, 0.602, 7.379], [10.102, 8.416, 9.597], [7.918, 5.35, 12.513], [8.273, 3.831, 12.045], [0.156, 9.241, 12.158], [8.33, 4.993, 8.082], [7.31, 4.896, 9.346], [10.357, 1.823, 9.491], [3.547, 7.807, 9.466], [8.42, 10.022, 11.006], [0.784, 2.861, 10.292], [10.016, 8.405, 7.97], [2.273, 7.023, 7.199], [2.165, 5.665, 6.301], [6.632, 6.033, 11.791], [5.89, 4.426, 8.666], [10.462, 2.546, 6.378], [2.137, 4.033, 8.371], [7.879, 7.685, 6.156], [4.07, 4.082, 12.01], [8.198, 4.75, 6.465], [9.816, 9.944, 7.469], [5.176, 10.099, 6.827], [4.969, 8.501, 7.049], [7.59, 0.715, 6.361], [5.988, 1.855, 12.286], [4.584, 2.619, 12.464], [8.616, 7.689, 7.594], [3.172, 4.94, 12.998], [9.869, 4.293, 16.048], [10.003, 9.522, 10.768], [2.608, 6.528, 8.724], [7.979, 3.895, 10.422], [9.007, 10.452, 6.144], [8.882, 3.12, 15.454], [3.292, 3.801, 10.62], [7.585, 0.645, 10.09], [9.248, 9.402, 16.326], [3.49, 7.952, 6.605], [6.204, 7.508, 14.417], [7.031, 6.272, 10.211], [8.815, 1.641, 9.773], [7.206, 6.544, 15.145], [8.546, 9.016, 5.392], [9.722, 3.302, 12.454], [6.987, 0.029, 8.744], [0.841, 7.789, 7.249], [8.214, 6.169, 5.622], [1.482, 3.083, 6.018], [3.722, 7.474, 10.997], [0.038, 9.315, 17.358], [6.249, 7.796, 6.311], [5.566, 3.624, 7.267], [2.284, 3.072, 9.654], [6.143, 7.281, 12.713], [2.717, 1.49, 9.335], [2.477, 4.132, 6.786], [10.492, 2.224, 7.961], [0.63, 4.046, 15.056], [5.979, 0.482, 13.064], [2.647, 9.231, 9.241], [5.384, 5.003, 11.71], [5.664, 2.043, 7.579], [4.088, 3.887, 6.638], [4.992, 8.235, 8.638], [2.325, 0.083, 10.064], [6.736, 4.058, 6.218], [9.815, 5.891, 16.388], [9.41, 3.754, 6.035], [3.342, 0.514, 21.543], [8.684, 0.682, 19.53], [1.93, 5.771, 22.028], [6.816, 1.265, 15.605], [2.311, 9.285, 19.761], [8.551, 2.272, 23.508], [8.552, 9.268, 23.509], [2.051, 5.927, 19.851], [0.815, 0.521, 21.743], [6.066, 4.022, 21.743], [0.493, 9.272, 23.555], [-0.018, 2.412, 14.074], [9.846, 0.52, 23.135], [9.893, 2.339, 19.608], [10.05, 3.841, 17.652], [1.931, 9.271, 22.028], [7.09, 3.918, 17.872], [8.552, 5.772, 23.51], [4.205, 1.894, 15.878], [8.676, 1.03, 16.073], [7.416, 2.253, 19.987], [-0.152, 10.585, 18.401], [2.006, 4.003, 18.021], [3.476, 9.921, 14.994], [3.425, 7.604, 19.24], [8.471, 3.934, 19.332], [8.594, 7.515, 21.551], [3.301, 9.269, 23.501], [8.594, 0.516, 21.552], [0.492, 2.272, 23.556], [3.044, 8.076, 15.902], [4.844, 9.065, 19.78], [0.813, 5.723, 18.148], [6.067, 0.523, 21.743], [3.341, 4.018, 21.545], [0.813, 4.021, 21.74], [4.594, 7.521, 23.13], [0.422, 1.627, 16.28], [7.182, 9.272, 22.036], [1.929, 2.272, 22.028], [7.68, 0.803, 17.853], [5.74, 2.271, 23.556], [4.413, 8.222, 17.401], [7.36, 5.737, 19.906], [7.35, 7.425, 17.884], [4.594, 0.52, 23.128], [9.846, 4.02, 23.134], [0.892, 2.219, 18.293], [2.185, 2.222, 19.953], [0.816, 7.52, 21.742], [6.067, 7.522, 21.745], [3.46, 4.075, 19.449], [4.594, 4.021, 23.129], [5.741, 5.771, 23.557], [2.439, 0.92, 17.842], [2.504, 0.973, 15.835], [6.6, 9.059, 14.672], [7.181, 2.272, 22.035], [3.299, 2.269, 23.499], [3.301, 5.772, 23.5], [0.494, 5.77, 23.555], [9.846, 7.52, 23.134], [2.222, 6.957, 17.406], [8.621, 7.345, 19.461], [3.343, 7.517, 21.544], [4.599, 2.585, 18.971], [7.75, 9.273, 19.812], [8.591, 4.019, 21.552], [7.181, 5.772, 22.037], [5.741, 9.273, 23.556], [3.634, 0.456, 19.393], [10.242, 7.928, 18.223], [2.25, 7.888, 13.898], [6.086, 9.185, 18.288], [9.803, 5.665, 19.461], [9.182, 0.772, 14.112], [1.409, 9.354, 16.465], [5.851, 2.098, 17.336], [3.615, 6.844, 12.901], [8.524, 7.409, 16.225], [1.579, 1.167, 13.942], [6.283, 5.705, 18.164], [5.089, 0.332, 17.95], [1.836, 9.757, 13.211], [0.497, 0.292, 9.998], [4.609, 7.22, 14.728], [7.2, 2.826, 12.718], [4.525, 5.741, 18.996], [7.699, 10.187, 13.461], [5.295, 0.302, 14.902]]}, "run_times": ["melt and quench of 2 cells with the learned potential PET-MAD, 64 runs (162 atoms): 2,001 to 4,975 s each on 4 vCPUs (AMD EPYC, Intel Xeon).", "r²SCAN relaxation, 128 runs (162 atoms): 108 to 693 s each on 16 vCPUs (AMD EPYC, Intel Xeon).", "HSE06 single point, 4 runs (162 atoms): 415 to 692 s each on 16 vCPUs (AMD EPYC)."]}